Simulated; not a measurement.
{"formula": "C15H13NO5", "space_group": "P1", "property": "electric field gradients and quadrupole couplings", "method": {"name": "r²SCAN+rVV10", "program": "dft", "known_error": "In our tests on 74 crystals, 83 quadrupole couplings of various elements lay typically 10% from the measured ones, and within 25% four times in five, though small ones can be far off."}, "notes": ["The gradients are for atoms at rest. Vzz is the tensor's principal value of largest size. A coupling is the size of eQVzz/h, for the isotope's tabulated quadrupole moment Q (Stone, IAEA, INDC(NDS)-0833, 2021). A site's number counts its element's sites in the structure's order.", "Our tests had no ²H, and no ¹⁴N in a molecule. Where water or a CH₃, NH₃ or NH₄ group turns, a measured coupling is an average, and can be far smaller.", "The remaining notes are on the crystal's structure and ground state.", "In a crystal of molecules, the gap in r²SCAN+rVV10 was typically 35 to 45% narrower than by G₀W₀ in our tests."], "caution": "Some of these results are doubtful; see the notes after them.", "values": {"sites": {"C1": {"Vzz_1e21_V_per_m2": 3.22, "asymmetry": 0.31}, "C2": {"Vzz_1e21_V_per_m2": 3.19, "asymmetry": 0.15}, "C3": {"Vzz_1e21_V_per_m2": -3.76, "asymmetry": 0.84}, "C4": {"Vzz_1e21_V_per_m2": 2.8, "asymmetry": 0.23}, "C5": {"Vzz_1e21_V_per_m2": 4.02, "asymmetry": 0.34}, "C6": {"Vzz_1e21_V_per_m2": 2.49, "asymmetry": 0.22}, "C7": {"Vzz_1e21_V_per_m2": 3.03, "asymmetry": 0.06}, "C8": {"Vzz_1e21_V_per_m2": 2.55, "asymmetry": 0.23}, "C9": {"Vzz_1e21_V_per_m2": 2.98, "asymmetry": 0.05}, "C10": {"Vzz_1e21_V_per_m2": 3.29, "asymmetry": 0.32}, "C11": {"Vzz_1e21_V_per_m2": 3.08, "asymmetry": 0.14}, "C12": {"Vzz_1e21_V_per_m2": -3.73, "asymmetry": 0.75}, "C13": {"Vzz_1e21_V_per_m2": -2.97, "asymmetry": 0.76}, "C14": {"Vzz_1e21_V_per_m2": 2.81, "asymmetry": 0.17}, "C15": {"Vzz_1e21_V_per_m2": 3.33, "asymmetry": 0.31}, "C16": {"Vzz_1e21_V_per_m2": 2.54, "asymmetry": 0.59}, "C17": {"Vzz_1e21_V_per_m2": 3.1, "asymmetry": 0.28}, "C18": {"Vzz_1e21_V_per_m2": 3.03, "asymmetry": 0.07}, "C19": {"Vzz_1e21_V_per_m2": 1.13, "asymmetry": 0.27}, "C20": {"Vzz_1e21_V_per_m2": -3.54, "asymmetry": 0.82}, "C21": {"Vzz_1e21_V_per_m2": 2.64, "asymmetry": 0.18}, "C22": {"Vzz_1e21_V_per_m2": 2.88, "asymmetry": 0.12}, "C23": {"Vzz_1e21_V_per_m2": 2.52, "asymmetry": 0.23}, "C24": {"Vzz_1e21_V_per_m2": 3.01, "asymmetry": 0.07}, "C25": {"Vzz_1e21_V_per_m2": 1.3, "asymmetry": 0.4}, "C26": {"Vzz_1e21_V_per_m2": 3.29, "asymmetry": 0.27}, "C27": {"Vzz_1e21_V_per_m2": 3.21, "asymmetry": 0.15}, "C28": {"Vzz_1e21_V_per_m2": -3.03, "asymmetry": 0.67}, "C29": {"Vzz_1e21_V_per_m2": 2.32, "asymmetry": 0.77}, "C30": {"Vzz_1e21_V_per_m2": -3.6, "asymmetry": 0.85}, "H1": {"Vzz_1e21_V_per_m2": 2.83, "asymmetry": 0.05, "isotope": "2H", "quadrupole_coupling_size_MHz": 0.196, "highest_NQR_line_MHz": 0.149}, "H2": {"Vzz_1e21_V_per_m2": 2.81, "asymmetry": 0.06, "isotope": "2H", "quadrupole_coupling_size_MHz": 0.194, "highest_NQR_line_MHz": 0.149}, "H3": {"Vzz_1e21_V_per_m2": 2.67, "asymmetry": 0.06, "isotope": "2H", "quadrupole_coupling_size_MHz": 0.185, "highest_NQR_line_MHz": 0.141}, "H4": {"Vzz_1e21_V_per_m2": 2.84, "asymmetry": 0.05, "isotope": "2H", "quadrupole_coupling_size_MHz": 0.196, "highest_NQR_line_MHz": 0.15}, "H5": {"Vzz_1e21_V_per_m2": 2.75, "asymmetry": 0.07, "isotope": "2H", "quadrupole_coupling_size_MHz": 0.19, "highest_NQR_line_MHz": 0.146}, "H6": {"Vzz_1e21_V_per_m2": 2.55, "asymmetry": 0.07, "isotope": "2H", "quadrupole_coupling_size_MHz": 0.176, "highest_NQR_line_MHz": 0.136}, "H7": {"Vzz_1e21_V_per_m2": 2.82, "asymmetry": 0.07, "isotope": "2H", "quadrupole_coupling_size_MHz": 0.195, "highest_NQR_line_MHz": 0.15}, "H8": {"Vzz_1e21_V_per_m2": 2.78, "asymmetry": 0.07, "isotope": "2H", "quadrupole_coupling_size_MHz": 0.192, "highest_NQR_line_MHz": 0.147}, "H9": {"Vzz_1e21_V_per_m2": 2.67, "asymmetry": 0.04, "isotope": "2H", "quadrupole_coupling_size_MHz": 0.184, "highest_NQR_line_MHz": 0.14}, "H10": {"Vzz_1e21_V_per_m2": 2.85, "asymmetry": 0.06, "isotope": "2H", "quadrupole_coupling_size_MHz": 0.197, "highest_NQR_line_MHz": 0.15}, "H11": {"Vzz_1e21_V_per_m2": 2.83, "asymmetry": 0.05, "isotope": "2H", "quadrupole_coupling_size_MHz": 0.196, "highest_NQR_line_MHz": 0.149}, "H12": {"Vzz_1e21_V_per_m2": 2.81, "asymmetry": 0.05, "isotope": "2H", "quadrupole_coupling_size_MHz": 0.194, "highest_NQR_line_MHz": 0.148}, "H13": {"Vzz_1e21_V_per_m2": 2.83, "asymmetry": 0.05, "isotope": "2H", "quadrupole_coupling_size_MHz": 0.196, "highest_NQR_line_MHz": 0.149}, "H14": {"Vzz_1e21_V_per_m2": 2.82, "asymmetry": 0.07, "isotope": "2H", "quadrupole_coupling_size_MHz": 0.195, "highest_NQR_line_MHz": 0.149}, "H15": {"Vzz_1e21_V_per_m2": 2.61, "asymmetry": 0.05, "isotope": "2H", "quadrupole_coupling_size_MHz": 0.181, "highest_NQR_line_MHz": 0.138}, "H16": {"Vzz_1e21_V_per_m2": 2.76, "asymmetry": 0.03, "isotope": "2H", "quadrupole_coupling_size_MHz": 0.191, "highest_NQR_line_MHz": 0.145}, "H17": {"Vzz_1e21_V_per_m2": 3.47, "asymmetry": 0.17, "isotope": "2H", "quadrupole_coupling_size_MHz": 0.24, "highest_NQR_line_MHz": 0.19}, "H18": {"Vzz_1e21_V_per_m2": 2.84, "asymmetry": 0.06, "isotope": "2H", "quadrupole_coupling_size_MHz": 0.197, "highest_NQR_line_MHz": 0.15}, "H19": {"Vzz_1e21_V_per_m2": 2.86, "asymmetry": 0.06, "isotope": "2H", "quadrupole_coupling_size_MHz": 0.197, "highest_NQR_line_MHz": 0.151}, "H20": {"Vzz_1e21_V_per_m2": 2.84, "asymmetry": 0.07, "isotope": "2H", "quadrupole_coupling_size_MHz": 0.196, "highest_NQR_line_MHz": 0.151}, "H21": {"Vzz_1e21_V_per_m2": 2.77, "asymmetry": 0.07, "isotope": "2H", "quadrupole_coupling_size_MHz": 0.191, "highest_NQR_line_MHz": 0.147}, "H22": {"Vzz_1e21_V_per_m2": 2.8, "asymmetry": 0.04, "isotope": "2H", "quadrupole_coupling_size_MHz": 0.193, "highest_NQR_line_MHz": 0.147}, "H23": {"Vzz_1e21_V_per_m2": 2.81, "asymmetry": 0.07, "isotope": "2H", "quadrupole_coupling_size_MHz": 0.194, "highest_NQR_line_MHz": 0.149}, "H24": {"Vzz_1e21_V_per_m2": 2.76, "asymmetry": 0.06, "isotope": "2H", "quadrupole_coupling_size_MHz": 0.191, "highest_NQR_line_MHz": 0.146}, "H25": {"Vzz_1e21_V_per_m2": 3.78, "asymmetry": 0.15, "isotope": "2H", "quadrupole_coupling_size_MHz": 0.261, "highest_NQR_line_MHz": 0.205}, "H26": {"Vzz_1e21_V_per_m2": 2.79, "asymmetry": 0.05, "isotope": "2H", "quadrupole_coupling_size_MHz": 0.193, "highest_NQR_line_MHz": 0.147}, "O1": {"Vzz_1e21_V_per_m2": -22.3, "asymmetry": 0.62, "isotope": "17O", "quadrupole_coupling_size_MHz": 13.8, "highest_NQR_line_MHz": 3.88}, "O2": {"Vzz_1e21_V_per_m2": -22.4, "asymmetry": 0.59, "isotope": "17O", "quadrupole_coupling_size_MHz": 13.9, "highest_NQR_line_MHz": 3.93}, "O3": {"Vzz_1e21_V_per_m2": 16.1, "asymmetry": 0.46, "isotope": "17O", "quadrupole_coupling_size_MHz": 9.96, "highest_NQR_line_MHz": 2.88}, "O4": {"Vzz_1e21_V_per_m2": -22.0, "asymmetry": 0.7, "isotope": "17O", "quadrupole_coupling_size_MHz": 13.6, "highest_NQR_line_MHz": 3.78}, "O5": {"Vzz_1e21_V_per_m2": -16.6, "asymmetry": 0.95, "isotope": "17O", "quadrupole_coupling_size_MHz": 10.3, "highest_NQR_line_MHz": 2.74}, "O6": {"Vzz_1e21_V_per_m2": -14.8, "asymmetry": 0.02, "isotope": "17O", "quadrupole_coupling_size_MHz": 9.18, "highest_NQR_line_MHz": 2.75}, "O7": {"Vzz_1e21_V_per_m2": -22.5, "asymmetry": 0.63, "isotope": "17O", "quadrupole_coupling_size_MHz": 13.9, "highest_NQR_line_MHz": 3.91}, "O8": {"Vzz_1e21_V_per_m2": -16.4, "asymmetry": 0.92, "isotope": "17O", "quadrupole_coupling_size_MHz": 10.2, "highest_NQR_line_MHz": 2.72}, "O9": {"Vzz_1e21_V_per_m2": -15.0, "asymmetry": 0.12, "isotope": "17O", "quadrupole_coupling_size_MHz": 9.26, "highest_NQR_line_MHz": 2.77}, "O10": {"Vzz_1e21_V_per_m2": 15.9, "asymmetry": 0.42, "isotope": "17O", "quadrupole_coupling_size_MHz": 9.86, "highest_NQR_line_MHz": 2.86}, "N1": {"Vzz_1e21_V_per_m2": -2.44, "asymmetry": 0.17, "Vzz_axis": "at 60° to its shortest bond (to O)", "isotope": "14N", "quadrupole_coupling_size_MHz": 1.21, "highest_NQR_line_MHz": 0.956}, "N2": {"Vzz_1e21_V_per_m2": -2.4, "asymmetry": 0.14, "Vzz_axis": "at 61° to its shortest bond (to O)", "isotope": "14N", "quadrupole_coupling_size_MHz": 1.19, "highest_NQR_line_MHz": 0.93}}}, "structure": {"cell": {"a": 6.833, "b": 7.514, "c": 12.147, "alpha": 94.23, "beta": 97.02, "gamma": 93.05}, "sites": [["C", "1a", 0, 0, 0], ["C", "1a", -0.0014, 0.8982, 0.09], ["C", "1a", 0.0109, 0.3228, 0.2325], ["C", "1a", 0.0516, 0.092, 0.3996], ["C", "1a", 0.0752, 0.9737, 0.4944], ["C", "1a", 0.1977, 0.2736, 0.2707], ["C", "1a", 0.2169, 0.1565, 0.3545], ["C", "1a", 0.2782, 0.3852, 0.6157], ["C", "1a", 0.2902, 0.5218, 0.5454], ["C", "1a", 0.4024, 0.6725, 0.8603], ["C", "1a", 0.4214, 0.822, 0.8017], ["C", "1a", 0.4362, 0.2779, 0.6326], ["C", "1a", 0.436, 0.6909, 0.9759], ["C", "1a", 0.4583, 0.5505, 0.4928], ["C", "1a", 0.4718, 0.6997, 0.4177], ["C", "1a", 0.4737, 0.9877, 0.8606], ["C", "1a", 0.482, 0.8557, 0.038], ["C", "1a", 0.5008, 0.0033, 0.9763], ["C", "1a", 0.5023, 0.8822, 0.1621], ["C", "1a", 0.5071, 0.1516, 0.8029], ["C", "1a", 0.6053, 0.3032, 0.5821], ["C", "1a", 0.6151, 0.4408, 0.5123], ["C", "1a", 0.8434, 0.2587, 0.2741], ["C", "1a", 0.8649, 0.1426, 0.3579], ["C", "1a", 0.8841, 0.6338, 0.7574], ["C", "1a", 0.9213, 0.7303, 0.8707], ["C", "1a", 0.9274, 0.631, 0.9636], ["C", "1a", 0.9586, 0.9157, 0.8931], ["C", "1a", 0.9638, 0.7129, 0.0714], ["C", "1a", 0.9723, 0.6081, 0.17], ["H", "1a", 0.0272, 0.9592, 0.1743], ["H", "1a", 0.0305, 0.1435, 0.0104], ["H", "1a", 0.0443, 0.0462, 0.5711], ["H", "1a", 0.1481, 0.3589, 0.6564], ["H", "1a", 0.1662, 0.6051, 0.5298], ["H", "1a", 0.2276, 0.9345, 0.5083], ["H", "1a", 0.3242, 0.3262, 0.2346], ["H", "1a", 0.3615, 0.1156, 0.3865], ["H", "1a", 0.3251, 0.7202, 0.3752], ["H", "1a", 0.3679, 0.5407, 0.8182], ["H", "1a", 0.3914, 0.8007, 0.1964], ["H", "1a", 0.4022, 0.8101, 0.7115], ["H", "1a", 0.4849, 0.0222, 0.187], ["H", "1a", 0.5351, 0.135, 0.0193], ["H", "1a", 0.567, 0.6641, 0.354], ["H", "1a", 0.6465, 0.8464, 0.2002], ["H", "1a", 0.6852, 0.8577, 0.496], ["H", "1a", 0.7249, 0.2157, 0.5978], ["H", "1a", 0.7003, 0.3012, 0.2413], ["H", "1a", 0.7465, 0.4628, 0.4718], ["H", "1a", 0.7352, 0.0903, 0.3913], ["H", "1a", 0.7342, 0.6501, 0.7184], ["H", "1a", 0.9024, 0.4871, 0.9503], ["H", "1a", 0.9009, 0.4916, 0.7643], ["H", "1a", 0.9465, 0.7625, 0.4051], ["H", "1a", 0.9826, 0.6848, 0.701], ["O", "1a", 0.0527, 0.1746, 0.8167], ["O", "1a", 0.3053, 0.4049, 0.9884], ["O", "1a", 0.416, 0.1337, 0.6974], ["O", "1a", 0.5309, 0.5168, 0.1199], ["O", "1a", 0.5425, 0.8654, 0.478], ["O", "1a", 0.604, 0.2842, 0.8448], ["O", "1a", 0.8428, 0.9846, 0.7158], ["O", "1a", 0.9387, 0.8196, 0.4787], ["O", "1a", 0.97, 0.6723, 0.2644], ["O", "1a", 0.991, 0.4332, 0.1441], ["N", "1a", 0.4219, 0.5259, 0.0319], ["N", "1a", 0.9522, 0.033, 0.8019]], "relaxed_in": "r²SCAN+rVV10", "starting_structure": "a measured one from the Crystallography Open Database"}, "ground_state": {"method": "r²SCAN+rVV10", "program": "dft", "energy_above_hull_meV_per_atom": 308, "magnetic_order": "none"}, "notes_on_the_results": {"notes": ["By Löwdin's projections, N1's p orbital along the axis of Vzz holds 1.13 electrons, and the two across it 1.06 each on average; N2's p orbital along the axis of Vzz holds 1.13 electrons, and the two across it 1.06 each on average. These counts move charge from anions to cations, so they compare only between sites with like neighbours, and to about 0.03 electron. In our tests an imbalance of under 0.2 electron followed the gradient poorly.", "Where the asymmetry is near 1, Vzz's sign and axis say little.", "The remaining notes are on the crystal's structure and ground state.", "Its volume ends 5% smaller than in the measured structure from which it began. The calculation leaves out thermal and zero-point expansion."]}, "run_times": {"this_property": ["r²SCAN+rVV10 single point with electric field gradients (68 atoms, 72 k-points): 71 s on 16 vCPUs (Intel Xeon).", "r²SCAN+rVV10 single point (68 atoms, 72 k-points): 67 s on 16 vCPUs (AMD EPYC).", "Together these used 37 vCPU-minutes."]}}